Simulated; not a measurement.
{"formula": "V6Cr5Si", "space_group": "Immm", "property": "magnetic ground state among collinear orders", "method": {"name": "r²SCAN", "program": "dft", "known_error": "On metals of V to Ni other than oxides and halides in our tests, it told rightly whether a magnet has a net moment or is an antiferromagnet in 82 of 96, made strong magnets' net moments 14% too large on average, and gave moments to 13 of 22 that have no magnetic order. Its competing phases and elements may have used any of our builds. Put on one zero, their energies agreed within 0.13 meV per atom in nine of ten, but about one magnetic run in fifty ended in another state."}, "notes": ["The moments are spins alone, and a site's is that within a sphere whose radius is about 0.4 of its atom's shortest bond.", "A label such as V1 counts that element's sites, in the structure's order.", "Moments that are too large can reverse the polarisation's sign, as they do in iron.", "r²SCAN puts the magnetic metals Cr, Fe and Co too low in energy beside many of their compounds, so one that has been made can seem unstable, most of all where that element is among its competing phases.", "In our tests r²SCAN made most magnetic metals' net moments too large, a few by over half. A weak moment can be several times too large, and even a large one may not be real."], "caution": "Some of these results are doubtful; see the notes after them.", "structure": {"cell": {"a": 4.128, "b": 5.88, "c": 12.443}, "sites": [["V", "4g", 0, 0.24, 0], ["V", "8l", 0, 0.2534, 0.3314], ["Cr", "2b", 0, 0.5, 0.5], ["Cr", "4i", 0, 0, 0.1688], ["Cr", "4j", 0.5, 0, 0.3407], ["Si", "2c", 0.5, 0.5, 0]], "relaxed_in": "r²SCAN", "starting_structure": "a calculated one from the Alexandria database"}, "values": {"magnetic_order": "ferrimagnetic", "kind_of_order_is_decided_in_this_method": true, "net_moment_μB_per_formula_unit": 0.91, "magnetisation_T": 0.071, "site_moments_μB": {"V1": -0.82, "V2": -0.92, "Cr1": 1.15, "Cr2": 1.48, "Cr3": 1.27}, "spin_polarisation_at_fermi_level_percent": -42, "list_of_orders": [{"order": "the ground state's order (spins opposed in all of the Cr1–V1 pairs at 2.47 Å)", "energy_meV_per_magnetic_atom": -6.5}, {"order": "no moments", "energy_meV_per_magnetic_atom": 0}]}, "ground_state": {"method": "r²SCAN", "program": "dft", "energy_above_hull_meV_per_atom": 71}, "notes_on_the_results": {"notes": ["By their coarse meshes of k-points, the list's energies can be several meV off.", "The polarisation is averaged over about 0.1 eV, and is negative since it favours the minority spin.", "Spins are opposed in all of the Cr1–V1 pairs at 2.50 Å and in all of the Cr3–V1 pairs at 2.50 Å.", "This is the lowest state found from 88 collinear starts. The list's distances and energies, per V or Cr atom, are from rougher runs with fewer k-points, on the structure relaxed from parallel spins. With the two compared states relaxed and with the full k-points, this state lies 12.1 meV per V or Cr atom below the state without moments."]}}